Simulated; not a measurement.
{"formula": "Hf2TiPt", "space_group": "P4/mmm", "property": "relaxed structure and formation energy", "method": {"name": "r²SCAN", "program": "dft", "known_error": "On alloys and other crystals with few anions or none in our tests, it missed measured formation enthalpies by 0.05 eV per atom and volumes by 1.5% on average. Its competing phases and elements may have used any of our builds. Put on one zero, their energies agreed within 0.13 meV per atom in nine of ten, but about one magnetic run in fifty ended in another state."}, "notes": ["A learned potential took the relaxation's first steps, and DFT finished it. No distortion of lower symmetry was looked for, except any that an order of spins or orbitals brings, so the crystal may be unstable against one.", "The values with spin–orbit coupling rest on a further run, with no atom moved and the spins started along c. All the others leave it out.", "The hull is built from a list of measured and predicted phases of these elements, in the same method. Most of those were relaxed by a learned potential and then loosely by DFT, which in a few left the potential's cell as it was.", "In our tests the cohesive energies of 22 transition metals missed by 0.4 eV per atom on average, and a compound carries its elements' errors in proportion.", "The states at the Fermi level are averaged over about 0.1 eV.", "The formation energy is relative to hcp Hf, ω-Ti (lower in r²SCAN than its usual form) and fcc Pt.", "Our list of phases has no other structure of this formula, so none was compared.", "r²SCAN can give a metal moments that are too large, or that the real one lacks, and can choose the wrong order."], "values": {"formation_energy_eV_per_atom": -0.588, "energy_above_hull_meV_per_atom": 78, "cohesive_energy_eV_per_atom": 6.36, "band_gap_eV": 0.0, "states_at_fermi_level_per_eV_per_atom": 0.57, "unenhanced_sommerfeld_coefficient_mJ_per_K2_per_mol_of_atoms": 1.35, "density_g_per_cm3": 13.2, "volume_Å3_per_atom": 18.87, "magnetic_order": "antiferromagnetic", "kind_of_order_is_decided_in_this_method": true, "net_moment_μB_per_formula_unit": 0.0, "formation_energy_with_spin_orbit_eV_per_atom": -0.59, "band_gap_with_spin_orbit_eV": 0.0, "states_at_fermi_level_with_spin_orbit_per_eV_per_atom": 0.56, "dimensions_of_bonding": 3, "is_polar": false, "nearest_neighbours_Å": {"Hf–Pt": 2.88, "Hf–Ti": 2.93}, "neighbours": {"Hf": "4 Pt at 2.88 Å, 4 Ti at 2.93 Å and 6 Hf (1 at 3.21, 4 at 3.38 and 1 at 3.40 Å)", "Ti": "8 Hf at 2.93 Å, 2 Pt at 3.30 Å and 4 Ti at 3.38 Å", "Pt": "8 Hf at 2.88 Å, 2 Ti at 3.30 Å and 4 Pt at 3.38 Å"}, "lowest_mixture_of_other_formulas": [{"formula": "Hf3Ti2Pt3", "space_group": "P6_3/mcm", "share_of_atoms": 0.571, "formation_energy_eV_per_atom": -0.992, "structure_is_by_analogy": true}, {"formula": "Hf", "share_of_atoms": 0.286}, {"formula": "Ti3Pt", "space_group": "Pm-3n", "share_of_atoms": 0.143, "formation_energy_eV_per_atom": -0.694, "structure_is_from": "the Materials Project"}], "energy_above_that_mixture_meV_per_atom": 78}, "structure": {"cell": {"a": 3.381, "c": 6.603}, "sites": [["Hf", "2g", 0, 0, 0.2572], ["Ti", "1c", 0.5, 0.5, 0], ["Pt", "1d", 0.5, 0.5, 0.5]], "relaxed_in": "r²SCAN", "before_relaxation": {"source": "a calculated one from the Alexandria database", "space_group": "P4/mmm", "cell": {"a": 3.317, "c": 6.837}, "sites": [["Hf", "2g", 0, 0, 0.2577], ["Ti", "1c", 0.5, 0.5, 0], ["Pt", "1d", 0.5, 0.5, 0.5]]}}, "run_times": {"relaxation_and_ground_state": ["The learned potential PET-MAD, first guess at the structure, which DFT may not use (4 atoms): 12 s on 4 vCPUs (AMD EPYC).", "r²SCAN single point, 27 runs: from 7 s (4 atoms, 128 k-points, spin-polarised) to 46 s (8 atoms, 216 k-points, spin-polarised, light settings) on 4 vCPUs (Intel Xeon), summing to 8.8 min.", "r²SCAN single point, 2 runs (8 atoms, 1,568 k-points, spin-polarised): 35 to 54 s each on 16 vCPUs (Intel Xeon).", "r²SCAN relaxation, 4 runs (4 atoms, 486 k-points, spin-polarised): from 25 s to 38 s (both of those: 5 steps) on 4 vCPUs (Intel Xeon), summing to 2.1 min.", "r²SCAN relaxation, 3 runs: from 14 s (8 atoms, 243 k-points, spin-polarised, 7 steps) to 21 s (4 atoms, 2,744 k-points, 5 steps) on 16 vCPUs (Intel Xeon), summing to 55 s.", "r²SCAN single point with band energies (8 atoms, 1,568 k-points, bands at 157 k-points, spin-polarised): 51 s on 16 vCPUs (Intel Xeon).", "r²SCAN single point with density of states (8 atoms, 108 k-points, 864-point k-mesh for the density of states, spin-polarised): 53 s on 4 vCPUs (Intel Xeon).", "r²SCAN+SOC single point with density of states (8 atoms, 108 k-points, 864-point k-mesh for the density of states): 24 s on 16 vCPUs (AMD EPYC).", "Together these used 1.8 vCPU-hours."]}}